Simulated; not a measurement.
{"formula": "Ti4PdAl5", "space_group": "P4/mmm", "property": "magnetic ground state among collinear orders", "method": {"name": "r²SCAN", "program": "dft", "known_error": "On metals with no moment on V to Ni or in an f shell in our tests, it told rightly whether a magnet has a net moment or is an antiferromagnet in 4 of 7, gave moments to 7 of 18 that have no magnetic order, and made weak magnets' moments several times too large. Its competing phases and elements may have used any of our builds. Put on one zero, their energies agreed within 0.13 meV per atom in nine of ten, but about one magnetic run in fifty ended in another state."}, "notes": ["The moments are spins alone, and a site's is that within a sphere whose radius is about 0.4 of its atom's shortest bond.", "A label such as Ti1 counts that element's sites, in the structure's order."], "caution": "Some of these results are doubtful; see the notes after them.", "structure": {"cell": {"a": 2.847, "c": 19.417}, "sites": [["Ti", "2g", 0, 0, 0.1884], ["Ti", "2g", 0, 0, 0.3961], ["Pd", "1a", 0, 0, 0], ["Al", "1d", 0.5, 0.5, 0.5], ["Al", "2h", 0.5, 0.5, 0.0877], ["Al", "2h", 0.5, 0.5, 0.2927]], "relaxed_in": "r²SCAN", "starting_structure": "a calculated one from the Alexandria database"}, "values": {"magnetic_order": "antiferromagnetic", "kind_of_order_is_decided_in_this_method": false, "net_moment_μB_per_formula_unit": 0.0, "site_moments_μB": {"Ti1": [0.15, -0.15], "Ti2": [0.32, -0.32]}, "list_of_orders": [{"order": "spins opposed in all of the Ti1–Ti1 pairs at 2.85 Å and all of the Ti2–Ti2 pairs at 2.85 Å", "energy_meV_per_magnetic_atom": -2.6}, {"order": "no moments", "energy_meV_per_magnetic_atom": 0}]}, "ground_state": {"method": "r²SCAN", "program": "dft", "energy_above_hull_meV_per_atom": 16}, "notes_on_the_results": {"notes": ["By their coarse meshes of k-points, the list's energies can be several meV off.", "The magnetic order is undecided, since the lowest states are too close to rank with confidence. The values are for one of them. Spins are opposed in all of the Ti2–Ti2 pairs at 2.85 Å and in 1/5 at 4.03 Å. Only some starts reach its moments, and DFT often gives such a metal moments that the real one lacks, so this one's may not be real.", "This is the lowest state found from 14 collinear starts. The list's distances and energies, per magnetic atom, are from rougher runs with fewer k-points, on the structure relaxed from parallel spins. The order that ends lowest has all of Ti2–Ti2 at 2.85 Å opposed. With the two compared states relaxed and with the full k-points, this state lies 0.8 meV per magnetic atom below the state without moments. The atoms that count as magnetic here are half of the Ti."]}}